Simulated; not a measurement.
{"step": "the O vacancy + H₂ → 2 H on its cations", "site": "a vacancy of O", "place": "1.1 Å into the amorphous Al₂O₃ from interface 2, the N face, (000-1), of Al₀.₂₅Ga₀.₇₅N under Al₂O₃", "stack": "Al₂O₃ on Al₀.₂₅Ga₀.₇₅N(0001)", "series": ["the reactions of one O vacancy (at O187, a vacancy of O) in a stack of Al₂O₃ on Al₀.₂₅Ga₀.₇₅N(0001), by the reagent", "the O vacancy + H₂ → 2 H on its cations, at the vacancy that O187 leaves in a stack of Al₂O₃ on Al₀.₂₅Ga₀.₇₅N(0001), and in stacks of the same bonding, by the channel's share of Al"], "model": "The clean cell has 285 atoms and is 11.5 × 11.5 Å in the plane. It repeats 13 Å of Al₀.₂₅Ga₀.₇₅N and 11 Å of amorphous Al₂O₃, with no vacuum. The cell is a periodic stack of 13 Å of Al₀.₂₅Ga₀.₇₅N(0001), at GaN's r²SCAN lattice in the plane, and 11 Å of amorphous Al₂O₃, of about 3.2 g/cm³. The alloy's Al atoms lie at random, while its band edges are those of an ordered crystal. The channel's two faces have 12 N–Al, 10 Ga–O, 4 Al–O, 3 N–H and 1 Ga–H bonds. The film has just enough oxygen to close every shell. The learned potentials NEP89 and PET-MAD melted the film and cooled it over about 110 ps, with restraints that kept the faces' chosen bonds, the layers and a small dipole, and hindered its crystallising. It was chosen from several such quenches for a clean gap and a weak field in the channel, in r²SCAN, as Al₂O₃ on GaN(0001), whose elements were then changed. r²SCAN made and undid 24 defects in it, to let it settle, and relaxed its atoms and its period. A real interface has many local structures, and this is only one model. The disorder of so small a cell leaves a built-in field of about 0.6 V/nm in the film, in HSE06, which shifts its levels with depth. The Al₂O₃ has partly ordered, following the crystal, with its O in five planes, so it is no true glass, though its band edges are taken as the glass's.", "method": "Plane-wave PAW DFT in our DFT code, with waves that fade out about a cutoff of 510 eV and end at 561, the one k-point (¼, ¼, ¼) and 0.01 eV of Gaussian smearing. A model of springs sketched routes for this step, with its possible partners and the sides from which they meet. PET-MAD and another learned potential followed those, and proposed 3 routes. The meta-GGA r²SCAN took a single point at each one's top, and relaxed the ends of the lowest 1, with all atoms free in a fixed lattice. It ran a climbing-image nudged elastic band of five inner images on 1 of them. The screened hybrid HSE06 then relaxed that route's ends and band again. The values in the double range-separated hybrid HISS are single points on HSE06's structures. The values in r²SCAN+rVV10 and the GGA RPBE are single points on r²SCAN's structures. The periodic images of each stage's fitted dipole are removed by this study's own model of layered dielectrics. Every functional's start, top and end were solved with a search for lower electronic states. This is one step at one site of one model, and another mechanism can be lower. The energies have no vibrations, tunnelling or temperature.", "known_errors": "Against 10 measured activation energies of H₂'s reaction with dangling bonds and of the H's loss, with zero-point terms, HSE06 was 0.35 eV off on average (16% of their size). That missed our marks, but beat predicting no change between like cases. The others' mean misses were: HISS 0.36 eV (17%), r²SCAN 0.39 eV (18%). At the Si and Ge of a channel, its barriers counted from H₂ in the gas were on average 0.33 eV too low (21%), and its energies to free an H atom 0.48 eV too high (18%). Some of the measured barriers count from H₂ dissolved in the oxide, which could move that first error by 0.1 eV (6%) either way. Those are all in Si, SiGe, SiC or SiO₂, and no other material's, passivant's or step's energy was checked. In 162 cases drawn at random, a wider search from another seed found a top over 0.1 eV lower in r²SCAN for 11, by up to 1.05 eV (65% of its barrier). In 124 cases, VASP's r²SCAN barrier on the same structures differed by 0.01 eV on average (0.9%). A site alone was relaxed once from the clean stack's structure, with no search for lower forms. ", "notes": ["In HSE06 and r²SCAN the start's H₂ is stretched, so it is bound to the site and not free."], "conventions": "The reaction energy is the end's less the start's. Each is this route's own local minimum, with the reactants or the products side by side, and their lowest form can lie well under it. Atoms keep their numbers in the clean stack, but for added ones and the site's own H, which follow those, and z runs across the layers. Each near atom is given in one periodic image, so a bond may cross the cell's edge. An IAO charge is an atom's charge in our DFT code's intrinsic atomic orbitals.", "bonds_in_HSE06": {"broken": ["Al208–H287", "H286–H287"], "formed": ["Al183–H286", "Al183–H287", "Al208–H286", "Al251–H287"]}, "barrier_eV": {"HSE06": 0.18, "HISS": 0.17}, "reverse_barrier_eV": {"HSE06": 2.35, "HISS": 2.57}, "reaction_energy_eV": {"HSE06": -2.17, "HISS": -2.39}, "agreement_of_the_functionals": {"spread_of_the_barrier": "0.06 eV, or 33% of HSE06's barrier", "all_give_the_reaction_energy_one_sign": true}, "paths": {"HSE06": {"distance_along_it_angstrom": [0.0, 0.59, 1.32, 2.1, 2.86, 3.55, 4.38], "uncorrected_energy_eV": [0.0, 0.04, 0.18, -1.03, -1.86, -2.07, -2.17], "lengths_angstrom": {"Al183–H286": [3.09, 2.97, 2.73, 2.69, 2.4, 2.06, 1.94], "Al183–H287": [2.43, 2.26, 2.09, 1.81, 1.66, 1.61, 1.61], "Al208–H286": [2.18, 2.0, 1.75, 1.58, 1.56, 1.57, 1.59], "Al208–H287": [1.8, 1.79, 1.77, 2.11, 2.68, 3.08, 3.41], "Al251–H286": [3.36, 3.41, 3.2, 3.29, 3.23, 3.02, 2.6], "Al251–H287": [3.27, 2.81, 2.4, 1.87, 1.68, 1.65, 1.71], "H286–H287": [0.79, 0.77, 0.89, 1.63, 1.97, 1.99, 2.01]}}}, "rates": {"about": "Estimates as (kT/h) exp(−barrier/kT), with any zero-point term above, and with no entropy or tunnelling. They are for atoms that already lie as at that end, so the supply of a reactant isn't in them. A barrier under 0.15 eV has none, nor has a path with no top between its ends, or an end that is held or that lies over a dip. The isotope ratio is from the harmonic partition functions of the modes above. An error of 0.1 eV is a factor of 18 at 125 °C, and of 6 at 400 °C.", "reverse at 125 °C": {"log10_per_second": {"HSE06": -16.2, "HISS": -19.0}, "spread_in_decades": 5.0, "rate_over_that_with_D_for_every_moving_H": 1.7}, "reverse at 400 °C": {"log10_per_second": {"HSE06": -4.1, "HISS": -5.7}, "spread_in_decades": 3.0, "rate_over_that_with_D_for_every_moving_H": 1.5}}, "electrons_in_HSE06": {"gap of Al₀.₂₅Ga₀.₇₅N, eV": 3.71, "start": {"iao_charges": {"H286": 0.17, "H287": -0.1, "Al208": 0.97, "Al183": 0.92, "Al251": 0.98}, "localised orbitals over the valence edge of Al₀.₂₅Ga₀.₇₅N": [{"eV": 1.39, "spin": "both", "filling": 1.0, "largest_shares": {"Al183": 0.19, "Al251": 0.16, "Al208": 0.12, "N11": 0.09}}, {"eV": 4.89, "spin": "both", "filling": 0.0, "largest_shares": {"Al208": 0.09, "Al183": 0.08, "Al251": 0.05, "O198": 0.03}}]}, "top": {"iao_charges": {"H286": -0.04, "H287": 0.06, "Al208": 1.13, "Al183": 0.91, "Al251": 0.93}, "localised orbitals over the valence edge of Al₀.₂₅Ga₀.₇₅N": [{"eV": 1.69, "spin": "both", "filling": 1.0, "largest_shares": {"Al183": 0.16, "H287": 0.16, "Al251": 0.15, "H286": 0.12}}, {"eV": 5.04, "spin": "both", "filling": 0.0, "largest_shares": {"Al183": 0.12, "Al251": 0.08, "H287": 0.07, "Al208": 0.05}}]}, "end": {"iao_charges": {"H286": -0.23, "H287": -0.29, "Al208": 1.1, "Al183": 1.13, "Al251": 1.22}, "localised orbitals over the valence edge of Al₀.₂₅Ga₀.₇₅N": [{"eV": 5.37, "spin": "both", "filling": 0.0, "largest_shares": {"Al251": 0.1, "H286": 0.09, "N11": 0.04, "O285": 0.04}}]}}, "ends_in_HSE06": {"start": [{"atom": "H286", "bonds_angstrom": {"H287": 0.794}}, {"atom": "H287", "bonds_angstrom": {"H286": 0.794, "Al208": 1.798}, "bond_angles_degrees": [107.7]}, {"atom": "Al208", "bonds_angstrom": {"O264": 1.771, "H287": 1.798, "N14": 1.848, "O269": 1.891}, "bond_angles_degrees": [77.2, 99.5, 103.0, 103.5, 113.5, 152.3]}, {"atom": "Al183", "bonds_angstrom": {"O216": 1.849, "O270": 1.898, "N12": 1.956, "O184": 1.975}, "bond_angles_degrees": [80.3, 80.5, 93.1, 95.0, 119.7, 168.7]}, {"atom": "Al251", "bonds_angstrom": {"O198": 1.842, "O285": 1.884, "O250": 1.982, "N11": 2.044}, "bond_angles_degrees": [85.6, 88.9, 92.4, 92.7, 120.5, 177.9]}], "end": [{"atom": "H286", "bonds_angstrom": {"Al208": 1.592, "Al183": 1.937}, "bond_angles_degrees": [135.9]}, {"atom": "H287", "bonds_angstrom": {"Al183": 1.613, "Al251": 1.71}, "bond_angles_degrees": [152.1]}, {"atom": "Al208", "bonds_angstrom": {"H286": 1.592, "O264": 1.753, "O269": 1.812, "N14": 1.825}, "bond_angles_degrees": [104.3, 105.3, 106.8, 107.5, 109.8, 122.8]}, {"atom": "Al183", "bonds_angstrom": {"H287": 1.613, "O216": 1.845, "O270": 1.891, "O184": 1.923, "H286": 1.937, "N12": 1.947}}, {"atom": "Al251", "bonds_angstrom": {"H287": 1.71, "O198": 1.811, "O285": 1.861, "O250": 1.904, "N11": 2.013}}]}, "near_atoms_in_HSE06_angstrom": {"start": {"H287": [0.28, 0.72, -0.48], "H286": [0.64, 0.34, -1.08], "Al208": [1.15, 0.26, 1.03], "Al183": [-1.75, 0.67, 0.85], "O184": [-1.89, 0.75, -1.12], "Al251": [-0.84, -2.15, 0.62], "O216": [-1.1, 2.38, 0.57], "O237": [1.35, -0.32, -2.22], "O264": [2.32, -0.95, 0.46], "O250": [-0.85, -2.1, -1.36], "O269": [1.7, 2.04, 0.76], "Al236": [-1.24, 2.33, -1.2], "N14": [1.29, 0.16, 2.87], "Al203": [0.7, -2.08, -2.42], "Al195": [2.89, -0.71, -1.28], "O266": [0.33, 2.79, -1.75], "Al259": [0.37, 3.17, 1.12], "N12": [-1.83, 0.91, 2.79], "Al240": [1.98, 2.12, -2.04], "O282": [3.13, 1.15, -1.06], "O285": [0.49, -3.48, 0.54], "N11": [-0.9, -2.19, 2.66], "O270": [-3.6, 0.32, 0.65], "Ga30": [-0.08, 1.41, 3.48], "O198": [-2.62, -2.6, 0.48], "Ga26": [-2.21, -0.92, 3.36], "Al257": [-2.5, -2.69, -1.88], "Al280": [-3.93, -1.43, 0.91], "Al220": [3.55, 2.33, 0.76], "Ga19": [3.08, 0.67, 3.42], "N8": [-4.03, -1.4, 2.78]}, "top, those over 0.1 Å from the start": {"H287": [0.0, 0.0, 0.0], "H286": [0.55, 0.48, -0.51], "Al208": [1.42, 0.36, 1.0], "O264": [2.42, -0.97, 0.47], "O269": [1.78, 2.13, 0.75], "Al220": [3.6, 2.43, 0.79]}, "end, those over 0.1 Å from the start": {"H287": [-1.79, -0.88, 0.81], "H286": [-0.06, 0.09, 0.45], "Al208": [1.39, 0.34, 1.06], "Al183": [-1.85, 0.73, 0.81], "Al251": [-0.95, -2.36, 0.6], "O237": [1.29, -0.21, -2.11], "O264": [2.43, -0.96, 0.51], "Al240": [1.91, 2.01, -2.0], "O270": [-3.7, 0.39, 0.6], "O198": [-2.7, -2.79, 0.44], "Al280": [-3.86, -1.42, 0.82]}}, "in_a_second_code_eV": {"about": "r²SCAN single points on the same structures, over the start and uncorrected.", "VASP 6.6.1": {"top": 0.13, "end": -2.27}, "our DFT code": {"top": 0.14, "end": -2.25}}, "run_times": ["r²SCAN relaxation in our DFT code (285 atoms): 55 s on 16 vCPUs (AMD EPYC).", "r²SCAN single point with a search for lower states in our DFT code, 5 runs (284 to 286 atoms): 111 to 409 s each on 16 vCPUs (AMD EPYC, Intel Xeon).", "searches for saddles and their ends with a learned potential, and not DFT (286 atoms): 30 s on one shared H100.", "r²SCAN single point in our DFT code, 3 runs (286 atoms): 57 to 76 s each on 16 vCPUs (AMD EPYC, Intel Xeon).", "r²SCAN relaxation of a reaction's end in our DFT code, 3 runs (284 to 286 atoms): 119 to 350 s each on 16 vCPUs (Intel Xeon).", "search of the reaction's routes with the learned potential PET-MAD (286 atoms): 1,264 s on 16 vCPUs (AMD EPYC).", "r²SCAN elastic band in our DFT code (286 atoms): 2,220 s on 16 vCPUs (Intel Xeon).", "HSE06 relaxation in our DFT code (285 atoms): 322 s on 16 vCPUs (AMD EPYC).", "HSE06 single point with a search for lower states in our DFT code (285 atoms): 36 s on one H200.", "HSE06 relaxation of a reaction's end in our DFT code, 3 runs (284 to 286 atoms): 338 to 511 s each on 16 vCPUs (AMD EPYC, AMD EPYC 9755, Intel Xeon 6975P-C).", "HSE06 elastic band in our DFT code (286 atoms): 2,639 s on 32 vCPUs (AMD EPYC).", "HSE06 single point with a search for lower states in our DFT code, 4 runs (284 to 286 atoms): 693 to 1,734 s each on 32 vCPUs (AMD EPYC, Intel Xeon).", "HISS single point with a search for lower states in our DFT code (286 atoms): 53 s on one H100.", "HISS single point with a search for lower states in our DFT code (285 atoms): 59 s on one H200.", "HISS single point with a search for lower states in our DFT code, 3 runs (284 to 286 atoms): 671 to 793 s each on 32 vCPUs (AMD EPYC, Intel Xeon).", "RPBE single point with a search for lower states in our DFT code, 5 runs (284 to 286 atoms): 88 to 152 s each on 16 vCPUs (AMD EPYC, Intel Xeon).", "r²SCAN+rVV10 single point with a search for lower states in our DFT code, 5 runs (284 to 286 atoms): 195 to 479 s each on 16 vCPUs (AMD EPYC, Intel Xeon, Intel Xeon Platinum 8488C).", "r²SCAN displacements of hydrogen in our DFT code, 3 runs (286 atoms): 480 to 723 s each on 16 vCPUs (AMD EPYC 9755, Intel Xeon)."]}